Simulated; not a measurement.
{"formula": "PN2H", "space_group": "P2_12_12_1", "property": "band gap under pressure", "method": {"name": "r²SCAN, from cells of slightly less and more volume with the shape and atoms relaxed, at 0 K", "program": "dft", "known_error": "In our tests of r²SCAN on nine mostly stiff crystals without moments, the gap's dE/d ln V was on average 1.0 eV from the measured one and its dE/dP 7 meV per GPa, though a soft crystal's error per GPa can be many times that."}, "notes": ["The remaining notes are on the crystal's structure and ground state.", "The gap in r²SCAN is typically 20 to 30% too narrow, by our tests."], "caution": "Some of these results are doubtful; see the notes after them.", "values": {"gap_slope_with_pressure_meV_per_GPa": null, "gap_slope_with_log_volume_eV": null, "least_direct_gap_slope_with_log_volume_eV": null, "hydrostatic_bulk_modulus_GPa": 61.7}, "structure": {"cell": {"a": 4.682, "b": 4.697, "c": 7.045}, "sites": [["P", "4a", 0.0191, 0.2395, 0.3849], ["N", "4a", 0.1473, 0.4827, 0.2359], ["N", "4a", 0.2134, 0.8986, 0.9894], ["H", "4a", 0.1467, 0.5492, 0.6944]], "relaxed_in": "r²SCAN", "starting_structure": "a calculated one from the Materials Project"}, "ground_state": {"method": "r²SCAN", "program": "dft", "energy_above_hull_meV_per_atom": 0, "band_gap_eV": 5.4, "magnetic_order": "none"}, "notes_on_the_results": {"notes": ["With 2% less and more volume (steps of 0.02 in ln V), and the shape and atoms relaxed, the pressure changes by +1.27 and −1.20 GPa, which is a bulk modulus of 61.7 GPa. Each 1% of volume changes a by 0.47%, b by 0.52% and c by 0.00%.", "The r²SCAN gap changes by −40 meV when squeezed and by +29 meV when stretched. Those make no single slope. The squeezed side alone gives a dE/d ln V of 2.02 eV and the stretched side 1.44, and neither counts as a result.", "The least direct gap changes by −40 meV when squeezed and by +29 meV when stretched. Those make no single slope. The squeezed side alone gives a dE/d ln V of 2.02 eV and the stretched side 1.44, and neither counts as a result."]}, "run_times": {"this_property": ["r²SCAN relaxation in a fixed cell, 8 runs (16 atoms, 240 k-points): from 10 s (4 steps) to 20 s (6 steps) on 16 vCPUs (AMD EPYC), summing to 1.9 min.", "r²SCAN single point with band energies, 3 runs (16 atoms, 72 k-points, bands at 57 k-points): 12 to 14 s each on 4 vCPUs (AMD EPYC), summing to 39 s.", "Together these used 32 vCPU-minutes."]}}